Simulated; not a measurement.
{"formula": "Mg14NiZn", "space_group": "P-6m2", "property": "relaxed structure and formation energy", "method": {"name": "r²SCAN", "program": "dft", "known_error": "On alloys and other crystals with few anions or none in our tests, it missed measured formation enthalpies by 0.05 eV per atom and volumes by 1.5% on average. Its competing phases and elements may have used any of our builds. Put on one zero, their energies agreed within 0.13 meV per atom in nine of ten, but about one magnetic run in fifty ended in another state."}, "notes": ["A learned potential took the relaxation's first steps, and DFT finished it. No distortion of lower symmetry was looked for, except any that an order of spins or orbitals brings, so the crystal may be unstable against one.", "The hull is built from a list of measured and predicted phases of these elements, in the same method. Most of those were relaxed by a learned potential and then loosely by DFT, which in a few left the potential's cell as it was.", "In our tests the cohesive energies of 22 transition metals missed by 0.4 eV per atom on average, and a compound carries its elements' errors in proportion.", "The states at the Fermi level are averaged over about 0.1 eV.", "A label such as Mg1 counts that element's sites, in the structure's order.", "The formation energy is relative to hcp Mg, ferromagnetic fcc Ni and hcp Zn.", "The relaxed crystal is itself among the listed phases, one from the Materials Project."], "values": {"formation_energy_eV_per_atom": 0.026, "energy_above_hull_meV_per_atom": 74, "cohesive_energy_eV_per_atom": 1.85, "band_gap_eV": 0.0, "states_at_fermi_level_per_eV_per_atom": 0.33, "unenhanced_sommerfeld_coefficient_mJ_per_K2_per_mol_of_atoms": 0.79, "density_g_per_cm3": 2.35, "volume_Å3_per_atom": 20.49, "magnetic_order": "none", "dimensions_of_bonding": 3, "is_polar": false, "nearest_neighbours_Å": {"Mg–Ni": 2.94, "Mg–Mg": 2.98, "Mg–Zn": 3.05}, "neighbours": {"Mg1": "12 Mg (3 at 3.02, 3 at 3.05 and 6 at 3.11 Å) [anticuboctahedron]", "Mg2": "10 Mg at 3.02 to 3.13 Å and 2 Ni at 3.11 Å [anticuboctahedron]", "Mg3": "10 Mg at 3.02 to 3.12 Å and 2 Zn at 3.11 Å [anticuboctahedron]", "Mg4": "1 Ni at 2.94 Å, 10 Mg at 2.98 to 3.24 Å and 1 Zn at 3.05 Å [anticuboctahedron]", "Ni": "12 Mg (6 at 2.94 and 6 at 3.11 Å) [anticuboctahedron]", "Zn": "12 Mg (6 at 3.05 and 6 at 3.11 Å) [anticuboctahedron]"}, "lowest_mixture_of_other_formulas": [{"formula": "Mg", "share_of_atoms": 0.812}, {"formula": "MgNiZn", "space_group": "Imma", "share_of_atoms": 0.188, "formation_energy_eV_per_atom": -0.257, "structure_is_by_analogy": true}], "energy_above_that_mixture_meV_per_atom": 74}, "structure": {"cell": {"a": 6.213, "c": 9.809}, "sites": [["Mg", "2g", 0, 0, 0.2526], ["Mg", "3j", 0.8347, 0.1653, 0], ["Mg", "3k", 0.8327, 0.1673, 0.5], ["Mg", "6n", 0.4931, 0.5069, 0.2437], ["Ni", "1c", "1/3", "2/3", 0], ["Zn", "1d", "1/3", "2/3", 0.5]], "relaxed_in": "r²SCAN", "before_relaxation": {"source": "a calculated one from the Alexandria database", "space_group": "P-6m2", "cell": {"a": 6.177, "c": 10.086}, "sites": [["Mg", "2g", 0, 0, 0.2519], ["Mg", "3j", 0.835, 0.165, 0], ["Mg", "3k", 0.8325, 0.1675, 0.5], ["Mg", "6n", 0.4945, 0.5055, 0.2406], ["Ni", "1c", "1/3", "2/3", 0], ["Zn", "1d", "1/3", "2/3", 0.5]]}}, "notes_on_the_results": {"notes": ["Another structure of this formula, one from the Materials Project in space group Amm2, lies 2 meV per atom below the crystal, which counts as a tie, and has nearly the same volume.", "No lower state came from starting with parallel or opposed spins."]}, "run_times": {"relaxation_and_ground_state": ["The learned potential PET-OMat, first guess at the structure, which DFT may not use (16 atoms): 11 s on 4 vCPUs (AMD EPYC).", "r²SCAN single point, 4 runs (16 atoms): from 18 s (144 k-points, light settings) to 36 s (144 k-points, spin-polarised, light settings) on 4 vCPUs (Intel Xeon), summing to 1.9 min.", "r²SCAN single point, 4 runs: from 27 s to 65 s (both of those: 32 atoms, 72 k-points, spin-polarised, light settings) on 16 vCPUs (Intel Xeon), summing to 2.9 min.", "r²SCAN relaxation (16 atoms, 144 k-points, 4 steps): 13 s on 16 vCPUs (Intel Xeon).", "r²SCAN single point with band energies (16 atoms, 196 k-points, bands at 88 k-points): 21 s on 16 vCPUs (Intel Xeon).", "Together these used 64 vCPU-minutes."]}}